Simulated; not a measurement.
{"formula": "Sn4As3", "space_group": "R-3m", "property": "a first look at the phonon spectrum and its stability", "method": {"name": "harmonic phonons in a learned potential, starting from the crystal as relaxed in r²SCAN+rVV10", "program": "the learned potential PET-OMat", "settings": {"potential": "PET-OMat"}, "run_in": "PET-OMat", "by_quantity": ["standard entropy: PET-OMat, harmonic, on a structure that the potential relaxed and DFT didn't, at 298 K", "heat capacity: PET-OMat, harmonic, at constant volume, on a structure that the potential relaxed and DFT didn't, at 298 K", "highest phonon at Γ without LO–TO splitting: PET-OMat, harmonic, on a structure that the potential relaxed and DFT didn't"], "in_general": "The potential, and not DFT, relaxes the crystal. Force constants come from moving each atom in a supercell. A potential has no electric fields or spins, so the LO–TO splitting is missing. In PET-MAD, 14 of 217 non-magnetic crystals known at room temperature have imaginary modes, and nine in ten of the stable ones' entropies lie within 8% of measured ones (CRC Handbook; Robie and Hemingway, 1995). The potential gives the forces, and no DFT is run. Our own scripts relax the crystal, and find the force constants and frequencies at the calculated wavevectors. phonopy interpolates, and the scripts sum over its modes."}, "notes": ["Dispersion: every mode's frequency in cm⁻¹ along three lines from Γ, in the reciprocal axes of the conventional cell, up to the wave that doubles the primitive cell. A point with * is interpolated."], "structure": {"cell": {"a": 4.092, "c": 36.103}, "sites": [["Sn", "6c", 0, 0, 0.1357], ["Sn", "6c", 0, 0, 0.289], ["As", "3a", 0, 0, 0], ["As", "6c", 0, 0, 0.4297]], "relaxed_in": "r²SCAN+rVV10", "starting_structure": "a calculated one from the Materials Project"}, "values": {"has_no_imaginary_phonon_by_a_learned_potential": true, "lowest_optical_phonon_at_Γ_(negative_if_imaginary)_by_a_learned_potential_in_cm⁻¹": 39, "highest_phonon_at_Γ_without_the_LO_shift_by_a_learned_potential_in_cm⁻¹": 153, "lowest_phonon_among_the_waves_that_double_the_cell_(negative_if_imaginary)_by_a_learned_potential_in_cm⁻¹": 14, "most_imaginary_phonon_(negative_or_0_if_there_is_none)_by_a_learned_potential_in_cm⁻¹": 0, "top_of_the_phonon_spectrum_by_a_learned_potential_in_cm⁻¹": 158, "mean_phonon_frequency_by_a_learned_potential_in_cm⁻¹": 97, "ratio_of_the_lowest_phonon_gap's_upper_edge_to_its_lower_(1_if_there_is_no_gap)_by_a_learned_potential": 1.08, "zero-point_energy_by_a_learned_potential_in_meV_per_atom": 18.1, "vibrational_entropy_at_298_K_by_a_learned_potential_in_J/(K·mol_of_atoms)": 46.6, "harmonic_heat_capacity_at_298_K_by_a_learned_potential_in_J/(K·mol_of_atoms)": 24.4}, "notes_on_the_results": {"notes": ["Harmonic phonons in the learned potential PET-OMat, which learned PBE, from moving each atom in a supercell at least 16 Å across. The potential itself relaxed the crystal, to 26.25 Å³ per atom, and every value here is for that structure, which DFT didn't relax.", "Stability: no mode is imaginary at the wavevectors that were calculated, and the interpolation finds none between them, though it can miss a weak instability to a uniform strain.", "At Γ the optical modes are at 39 (×2), 48 (×2), 68, 73, 80 (×2), 107 (×2), 114, 119, 137 (×2), 150 (×2), 150 and 153 cm⁻¹. The whole spectrum's top is 158 cm⁻¹.", "On the zone's boundary, where a wave doubles the cell, the lowest mode at each point is 14 cm⁻¹ at q = (0, 0, 3/2), 36 cm⁻¹ at q = (1/2, 0, 1/2) and 38 cm⁻¹ at q = (0, 1/2, 1). The softest has 81% of its kinetic energy on Sn and 19% on As, and moves the atoms mostly perpendicular to c. Sn moves furthest. Here q is in the reciprocal axes of the conventional cell.", "Branches, with each element's share of their kinetic energy: 11 from 0 to 96 cm⁻¹ (80% Sn, 20% As); 10 from 104 to 158 cm⁻¹ (68% As, 32% Sn). The gap between them is 8 cm⁻¹ wide, and the frequency of its upper edge is 1.08 times that of its lower edge.", "The mean frequency is 97 cm⁻¹. By element it is 81 for Sn and 119 for As. At 298 K the root-mean-square displacement along one axis, averaged over all directions, is 0.131 Å for Sn and 0.117 Å for As.", "The zero-point energy is 18.1 meV per atom, and the vibrational free energy, with it, is −65 meV per atom at 298 K, −241 at 600 K and −534 at 1000 K. At 298 K the entropy is 46.6 and the heat capacity at constant volume 24.4 J/(K·mol of atoms), which is 98% of 3R. These leave out anharmonicity, thermal expansion and any part of the electrons or spins.", "Along (ζ, 0, 0), ζ = 0: 0 (×3), 39 (×2), 48 (×2), 68, 73, 80 (×2), 107 (×2), 114, 119, 137 (×2), 150 (×2), 150, 153; ζ = 3/8*: 35, 38, 51, 53, 57, 60, 69, 71, 81, 84, 95, 113, 119, 121, 132, 139, 141, 146, 146, 151, 153; ζ = 3/4: 34, 36, 46, 48, 55, 57, 60, 73, 79, 81, 91, 109, 115, 118, 125, 137, 137, 143, 148, 149, 152; ζ = 9/8*: 25, 26, 35, 41, 45, 54, 56, 63, 74, 78, 91, 110, 111, 116, 122, 136, 141, 142, 147, 149, 154; ζ = 3/2: 38, 45, 47, 50, 56, 64, 69, 80, 80, 87, 89, 116, 120, 121, 138, 141, 145, 145, 147, 150, 155.", "Along (ζ, ζ, 0), ζ = 0: as above; ζ = 1/6*: 37, 44, 45, 57, 59, 60, 63, 64, 74, 90, 93, 105, 118, 123, 124, 138, 142, 145, 145, 148, 149; ζ = 1/4: 47, 49, 50, 56, 60, 67, 70, 77, 83, 85, 95, 106, 121, 124, 135, 140, 141, 145, 148, 149, 150; ζ = 1/3*: 48, 53, 53, 58, 60, 69, 69, 81, 82, 93, 94, 104, 123, 129, 130, 141, 142, 146, 146, 151, 152; ζ = 1/2: 38, 45, 47, 50, 56, 64, 69, 80, 80, 87, 89, 116, 120, 121, 138, 141, 145, 145, 147, 150, 155.", "Along (0, 0, ζ), ζ = 0: as above; ζ = 3/8*: 6 (×2), 9, 39 (×2), 49 (×2), 64, 78, 80 (×2), 107 (×2), 114, 120, 137 (×2), 148, 150 (×2), 155; ζ = 3/4*: 10 (×2), 18, 38 (×2), 51 (×2), 57, 79 (×2), 84, 109 (×2), 115, 122, 139 (×2), 145, 149 (×2), 156; ζ = 9/8*: 13 (×2), 26, 37 (×2), 50, 54 (×2), 78 (×2), 89, 110 (×2), 114, 125, 140 (×2), 141, 147 (×2), 158; ζ = 3/2: 14 (×2), 30, 37 (×2), 47, 55 (×2), 78 (×2), 91, 111 (×2), 114, 127, 139, 141 (×2), 147 (×2), 158."]}, "run_times": {"this_calculation": ["The learned potential PET-OMat, relaxation, and finite-displacement phonons in a supercell (224 atoms, 42 displacements): 31 s on 4 vCPUs (AMD EPYC).", "phonopy, phonon spectrum and thermal properties from given force constants (7 atoms): 2 s on 4 vCPUs (AMD EPYC).", "phonopy, phonon dispersion from given force constants (7 atoms): 1 s on 4 vCPUs (AMD EPYC).", "Together these used 2.3 vCPU-minutes."]}}